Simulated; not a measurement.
{"formula": "Hf2TiAuN", "space_group": "P4/mmm", "property": "orbital make-up of the electronic states", "method": {"name": "r²SCAN, with Löwdin's projections of the states", "program": "our DFT code", "known_error": "In our tests on 61 crystals, our DFT code and VASP agreed within 0.05 eV on a centre and 1 point on a share nine times in ten, but another choice of orbitals often changes a share by 10 to 60% of itself, and typically moves a centre by 0.1 eV, or by 0.3 for an early metal's d and 0.7 for a metal's p."}, "notes": ["Our DFT code projects the states on free atoms' orbitals, made orthogonal by Löwdin's method, and our own script averages over energy, so counts and shares are approximate.", "A shell's centre is the mean energy of the middle 80% of its filled states, over all its element's atoms, and its marks are the means around their 10% and 90% points. Its count includes its share of the bonds, so a formally empty shell has one too.", "What a shell has below the lowest energy that is counted, as in the 2s bands of N, O and F, is left out, so its count can be short.", "Energies are from the Fermi level, and states are counted down to −12 eV. A shell may have gaps between its marks, so its centre is a mean and needn't be a level. Weight in a distant band can pull a mark far out, and the centre too.", "Densities of states are of both spins, and are converged to about 5%, except beside narrow peaks and in dips. Those at the Fermi level are averaged over about 0.1 eV, so beside a steep edge they take in its tail.", "The rest of the states lies in shells that aren't named, such as most elements' outer s, or in no orbital, as between the atoms. Most metals' empty p shells aren't projected on, so their neighbours' counts and shares take in part of that weight.", "These states are calculated without spin–orbit coupling, which would split Au 5d and Hf 5d.", "The remaining notes are on the crystal's structure and ground state.", "r²SCAN can give a metal moments that are too large, or that the real one lacks, and can choose the wrong order."], "structure": {"cell": {"a": 4.413, "c": 4.091}, "sites": [["Hf", "2e", 0, 0.5, 0.5], ["Ti", "1a", 0, 0, 0], ["Au", "1c", 0.5, 0.5, 0], ["N", "1b", 0, 0, 0.5]], "relaxed_in": "r²SCAN", "starting_structure": "a calculated one from the Alexandria database"}, "values": {"filled_shells": {"Hf 5d": {"electrons_per_atom": 2.9, "centre_eV": -2.8, "lower_mark_eV": -6.3, "upper_mark_eV": -0.6}, "Ti 3d": {"electrons_per_atom": 2.8, "centre_eV": -1.94, "lower_mark_eV": -5.9, "upper_mark_eV": -0.4}, "Au 5d": {"electrons_per_atom": 9.4, "centre_eV": -5.3, "lower_mark_eV": -5.8, "upper_mark_eV": -4.4}, "N 2p": {"electrons_per_atom": 4.1, "centre_eV": -5.63, "lower_mark_eV": -7.2, "upper_mark_eV": -4.1}}, "states_at_the_fermi_level_per_eV_per_atom": 0.4, "mean_states_per_eV_per_atom_in_ranges_from_the_fermi_level": {"−1.5 to 0 eV": 0.65, "−0.3 to 0 eV": 0.35, "0 to 0.3 eV": 0.39, "0 to 1.5 eV": 0.69}, "shares_at_the_fermi_level_percent": {"Hf 5d": 50, "Ti 3d": 35, "Au 5d": 8, "N 2p": 2, "the rest": 5}, "states_at_the_fermi_level_per_eV_per_atom_of_its_element": {"Hf 5d": 0.5, "Ti 3d": 0.7, "Au 5d": 0.16, "N 2p": 0.036}}, "ground_state": {"method": "r²SCAN", "program": "our DFT code", "energy_above_hull_meV_per_atom": 42, "magnetic_order": "antiferromagnetic"}, "notes_on_the_results": {"notes": ["Within 1.5 eV of the Fermi level the density of states, per eV and atom and averaged over about 0.1 eV, is highest (1.09) at +0.90 eV. Within 1.5 eV of the Fermi level it is lowest (0.31) at −0.25 eV."]}, "run_times": {"this_property": ["Our DFT code, r²SCAN single point with density of states (10 atoms, 288 k-points, 1,920-point k-mesh for the density of states, spin-polarised): 51 s on 16 vCPUs (AMD EPYC)."]}}